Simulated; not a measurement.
{"property": "XPS core-level shifts at a defect", "host": "α-quartz SiO₂", "formula": "SiO2", "space_group": "P3_221", "defect": "Ga on a site of Si next to an interstitial Li", "symbol": "Ga_Si–Li_i(0)", "charge": 0, "series": ["Core-level shifts of Li in α-quartz SiO₂", "Core-level shifts of Ga in α-quartz SiO₂", "Core-level shifts of the host's atoms around a guest on a site of Si next to an interstitial Li in α-quartz SiO₂"], "method": "Every value is calculated by DFT, and not measured, in the plane-wave PAW program VASP 6.6.1. The cell has 144 sites, on a lattice from r²SCAN in our DFT code, with one mean-value k-point, a cutoff of 410 eV, a finer grid for the density than usual and the PAW files Ga_d_GW, Li_GW, O and Si_GW. The start is the lowest state of this charge in an earlier search of many sites, shapes and spins, in r²SCAN and HSE06. Its relaxation is in the meta-GGA r²SCAN, as a closed shell. That state's bonds, charges and core levels are used to choose at most three atoms, within 5.5 Å of the defect. On that structure, r²SCAN, the screened hybrid HSE06 and the GGA PBEsol give each one's binding energy as the difference of two total energies (ΔSCF), without and with a whole core hole. Its electron leaves the cell, the valence electrons relax, and the atoms and the other core electrons are held. The hole has no spin, and there is no spin–orbit coupling. Such an energy holds a constant of the PAW file, so only its shift is given, from a reference in the same supercell. Our own code aligns each cell with the perfect one by its far atoms' core levels, and takes out the potential of a charged defect's images, as Kumagai and Oba's point charges (Phys. Rev. B 89, 195205) in the crystal's calculated static permittivity. Bader charges are from critic2, with the smooth valence density summed in the whole density's basins, so they can differ from all-electron ones. The warm-ups start from neutral atoms' density, which in a charged cell draws a harmless warning from VASP's mixer (BRMIX).", "definitions": "A positive shift is to a higher binding energy. It's that between two peaks of one sample, with one Fermi level, in the limit of few defects. A defect that moves the Fermi level also moves all the peaks together, which isn't counted. A charged defect's own potential is counted, with no screening by free carriers or by a nearby defect of the other sign. The initial-state part is from the Kohn–Sham core level in the ground state, and the screening part is the rest, which is negative where the electrons screen the hole better than at the reference. The final state is the one that an SCF with a closed shell reached, and there are no satellites, widths or intensities. Few atoms lie beside a dilute defect, so a shift doesn't show that its peak could be seen. A small v is a vacancy.", "lab_check": "This method missed its lab check, whose mark was a mean miss of 25%. On 36 shifts of a host's atom with one or two known bonds changed, r²SCAN's mean miss was 0.63 eV, or 56% of the measured shifts' mean size (59% in HSE06 and 52% in PBEsol). Of the 34 that were measured at 0.3 eV or more, it gave 33 the right sign and 1 almost no shift, but it gave the smaller shift of Si–H in silicon the wrong sign. All are lines of O, C, Si, Ge or As, so no metal's line was checked, and none was measured at a lone defect in a bulk crystal. They are of the same bond at a surface, at an interface or in a film, where its strain, screening and charge differ. Our shift was too large in 13 of the 14 where our defect was charged (mostly O–H), and too small in 15 of the 22 where it was neutral. On 6 shifts between two forms of a guest, mostly in heavily doped or implanted samples, r²SCAN's mean miss was 2.55 eV (89%), with every sign right. Most of that miss is from two shifts in SiO₂ between forms of opposite charge, which it made about 2.5 times too large.", "known_error": "In our tests in r²SCAN, a cell about twice as large moved 35 shifts at 16 charged defects by a mean 0.02 eV (1.5% of their mean size) and at most 0.08, and 12 shifts at 6 neutral ones by a mean 0.04 eV (6%) and at most 0.15, at a deep defect in silicon. A cutoff of 600 eV with harder PAW files for the light elements moved 20 shifts by a mean 0.01 eV (0.7%). Like atoms' core levels in the perfect cells differ by up to 0.04 eV, and mostly by under 0.01, so a shift of under 0.1 eV means little. Searching 61 defects again, with three times the random moves, found a lower state at 7 of their 183 stable charges (4%).", "lines": [{"line": "Li 1s", "atom": "Li1", "which": "the defect's own Li", "neighbours_in_r²SCAN": "4 O at 1.91 to 2.00 Å and 1 Si at 2.61 Å", "Bader_charge_in_r²SCAN_e": 0.86, "against": "the line of Li_i(+1) in the same crystal", "shift_eV": {"r²SCAN": -1.61, "HSE06": -1.62, "PBEsol": -1.57}, "agreement_between_methods": "The three methods agree on the sign. They span 0.05 eV, or 3% of their mean size.", "parts_in_r²SCAN_eV": {"initial_state": -1.54, "screening": -0.07}, "alignment_and_images_included_in_r²SCAN_eV": -0.74, "reference_sites_in_r²SCAN": [{"neighbours": "4 O at 1.95 to 1.98 Å and 2 Si at 2.55 to 2.60 Å", "Bader_charge_e": 0.87}]}, {"line": "Ga 2p", "atom": "Ga2", "which": "the defect's own Ga", "neighbours_in_r²SCAN": "4 O at 1.78 to 1.86 Å", "Bader_charge_in_r²SCAN_e": 1.99, "against": "the line of Ga_Si(-1) in the same crystal", "shift_eV": {"r²SCAN": 1.36, "HSE06": 1.38, "PBEsol": 1.33}, "agreement_between_methods": "The three methods agree on the sign. They span 0.05 eV, or 4% of their mean size.", "parts_in_r²SCAN_eV": {"initial_state": 1.37, "screening": -0.01}, "alignment_and_images_included_in_r²SCAN_eV": 0.75, "reference_sites_in_r²SCAN": [{"neighbours": "4 O at 1.81 to 1.82 Å", "Bader_charge_e": 2.0}]}, {"line": "O 1s", "atom": "O5", "which": "the O whose bonds the defect changes most, or one of several such, which is on or near a site of its own, 1.9 Å from the nearest part of the defect", "neighbours_in_r²SCAN": "1 Si at 1.60 Å, 1 Ga at 1.86 Å and 1 Li at 1.91 Å", "Bader_charge_in_r²SCAN_e": -1.52, "against": "the line of O in the perfect crystal", "shift_eV": {"r²SCAN": -0.86, "HSE06": -0.84, "PBEsol": -0.8}, "agreement_between_methods": "The three methods agree on the sign. They span 0.06 eV, or 7% of their mean size.", "parts_in_r²SCAN_eV": {"initial_state": -0.48, "screening": -0.38}, "alignment_and_images_included_in_r²SCAN_eV": 0.01, "reference_sites_in_r²SCAN": [{"neighbours": "2 Si at 1.61 to 1.62 Å", "Bader_charge_e": -1.63}]}], "structure_in_r²SCAN": {"shape": "One Li lies between the sites, with 4 O at 1.91 to 2.00 Å and 1 Si at 2.61 Å. One Ga lies on a 4-fold site of Si, with 4 O at 1.78 to 1.86 Å. Those two atoms are 2.65 Å apart.", "largest_force_eV_per_Å": 0.02, "triplet_above_the_closed_shell_at_this_structure_and_k_point_eV": 6.65, "nearest_and_most_shifted_atoms": {"columns": "atom, x, y and z (Å from the defect's middle), Bader charge (e), and initial-state shift (eV; Ga 2p, Li 1s, O 1s and Si 2p) from its own site in the perfect crystal, or for one of the defect's own atoms from its reference", "rows": ["Li1 1.326 0.001 0.000 +0.86 -1.54", "Ga2 -1.325 -0.001 0.000 +1.99 +1.37", "O3 -2.310 1.336 0.641 -1.48 -0.87", "O4 -2.329 -1.324 -0.639 -1.48 -0.88", "O5 -0.036 0.601 -1.196 -1.52 -0.48", "O6 -0.033 -0.607 1.192 -1.52 -0.46", "O7 2.882 1.079 0.646 -1.64 +0.77", "O8 2.886 -1.076 -0.643 -1.64 +0.76", "Si9 3.931 0.003 0.000 +3.25 +0.57", "Si10 0.363 -2.021 1.835 +3.25 -0.28", "Si11 0.362 2.008 -1.851 +3.25 -0.28", "O12 1.873 -1.860 2.408 -1.64 -0.01", "O13 1.865 1.831 -2.435 -1.64 -0.03", "Si14 -2.175 -2.362 -1.833 +3.25 -0.54", "Si15 -2.153 2.381 1.827 +3.25 -0.53", "Si16 2.816 -2.246 -1.800 +3.26 +0.34"]}, "references": {"Ga_Si(-1)": "One Ga lies on a 4-fold site of Si, with 4 O at 1.81 to 1.82 Å.", "Li_i(+1)": "One Li lies between the sites, with 4 O at 1.95 to 1.98 Å and 2 Si at 2.55 to 2.60 Å."}, "primitive_cell_Å": ["4.9192 0.0000 0.0000", "-2.4596 4.2602 0.0000", "0.0000 0.0000 5.4160"], "supercell_matrix": [[-2, 1, 0], [-2, -3, 0], [2, 1, 2]], "nearest_image_Å": 13}, "run_times": ["r²SCAN relaxation in VASP, with core levels and a triplet's single point, 3 runs (144 to 145 atoms): 713 to 1,478 s each on 16 vCPUs (AMD EPYC, Intel Xeon).", "r²SCAN relaxation of the perfect cell in VASP, with core levels (144 atoms): 308 s on 16 vCPUs (AMD EPYC).", "r²SCAN single point in VASP, and its Bader charges in critic2, 4 runs (144 to 145 atoms): 293 to 444 s each on 16 vCPUs (AMD EPYC).", "r²SCAN single points without a core hole and with each, in VASP, from a semilocal warm-up, 4 runs (144 to 145 atoms): 243 to 855 s each on 16 vCPUs (AMD EPYC).", "HSE06 single point without a core hole, in VASP, from a semilocal warm-up, 4 runs (144 to 145 atoms): 655 to 909 s each on 16 vCPUs (AMD EPYC, Intel Xeon).", "HSE06 single point with a core hole, in VASP, from a semilocal warm-up, 6 runs (144 to 145 atoms): 628 to 982 s each on 16 vCPUs (AMD EPYC, Intel Xeon).", "PBEsol single points without a core hole and with each, in VASP, from a semilocal warm-up, 4 runs (144 to 145 atoms): 130 to 288 s each on 16 vCPUs (AMD EPYC, Intel Xeon).", "PBEsol single point without a core hole, in VASP, from a semilocal warm-up (144 atoms): 79 s on 16 vCPUs (Intel Xeon)."]}